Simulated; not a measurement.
{"formula": "Ta3S5", "space_group": "P1", "property": "surface energy and work function", "of": {"face": "(1 -1 3)", "terminations": ["2 S (out of 5 S), with 5 Ta at 1.73 Å beneath it as cut", "3 S (out of 5 S), with TaS5 at 0.30 Å beneath it as cut"], "pattern": "2 of 2 that end so"}, "method": {"name": "r²SCAN on a slab", "program": "dft", "known_error": "In our r²SCAN tests, work functions were 0.2 eV too low on average and up to 0.7 (37 faces of 16 crystals), and five elements' mean surface energies within 21% of measurement; compounds' are untested."}, "notes": ["Those differ slightly, which adds to the error of any difference between the runs, and can by itself fail a check.", "The surface stress is rough: in our test on one face of a metal, it went from 0.8 to 1.9 N/m with the mesh and the thickness.", "The cut shares one plane's atoms unevenly between the two sides, and a face that ends in a whole plane can have very different values.", "The cut breaks 12.4 Ta–S (2.37 to 2.54 Å) and 10.1 Ta–Ta (3.22 to 3.38 Å) bonds per nm², for the two new faces together.", "The slab's two sides differ, so its energy and stress are their means, and any pair of numbers is in the order of the terminations.", "The slab is bare and stoichiometric. A learned potential (PET-OMat) chose its cut and starting positions, from which r²SCAN relaxed it, with its middle held. A reconstruction may have been missed, and no other thickness was tried.", "The values leave out spin–orbit coupling."], "caution": "Some of these results are doubtful; see the notes after them.", "structure": {"cell": {"a": 5.796, "b": 7.132, "c": 7.891, "alpha": 108.34, "beta": 97.19, "gamma": 105.59}, "sites": [["Ta", "1a", 0, 0, 0], ["Ta", "1a", 0.0739, 0.3143, 0.78], ["Ta", "1a", 0.1974, 0.3949, 0.3997], ["Ta", "1a", 0.4051, 0.7927, 0.7963], ["Ta", "1a", 0.5998, 0.1948, 0.1924], ["Ta", "1a", 0.8027, 0.5905, 0.5953], ["S", "1a", 0.0356, 0.6508, 0.91], ["S", "1a", 0.1034, 0.9507, 0.6907], ["S", "1a", 0.2348, 0.0425, 0.2973], ["S", "1a", 0.303, 0.3566, 0.093], ["S", "1a", 0.451, 0.4371, 0.7016], ["S", "1a", 0.5007, 0.7469, 0.4939], ["S", "1a", 0.6341, 0.8428, 0.0991], ["S", "1a", 0.7022, 0.1538, 0.8893], ["S", "1a", 0.8192, 0.2231, 0.4875], ["S", "1a", 0.9029, 0.5516, 0.2956]], "relaxed_in": "r²SCAN", "starting_structure": "a guess, made by putting other elements into another crystal's structure, and relaxing or resizing it with learned potentials", "slab": {"atoms": 80, "thickness_A": 11.3, "surface_cell": {"a": 7.89, "b": 16.72, "gamma": 102.5}}}, "values": {"mean_surface_energy_J_per_m2": 1.17, "work_function_eV": [5.05, 4.45], "mean_tensile_surface_stress_averaged_over_directions_N_per_m": 1.3, "outer_atoms_move_out_from_slab_middle_A": [{"S": -0.06}, {"S": {"least": 0.25, "greatest": 0.69}}]}, "ground_state": {"method": "r²SCAN", "program": "dft", "energy_above_hull_meV_per_atom": 0, "magnetic_order": "none"}, "notes_on_the_results": {"notes": ["Relaxing forms new Ta–S bonds of 2.43 Å in place of severed ones.", "It moves S atoms by up to 2.1 Å, so the values are of a face that has rearranged, and may no longer end as it was cut.", "Another cut of this face gives 1.05 J/m², as the mean of its two sides.", "The remaining notes are on the crystal's structure and ground state.", "The ground state's bands, in r²SCAN, touch or overlap only slightly, and that functional can close a real gap."]}, "run_times": {"this_property": ["The learned potential PET-OMat, first guess at the structure, which DFT may not use (16 atoms): 10 s on 4 vCPUs (Intel Xeon).", "The learned potential PET-OMat, screening and relaxations of candidate slabs, 3 runs (at most 112 atoms): from 99 s (1 face) to 6.8 min (22 faces) on 16 vCPUs (Intel Xeon), summing to 10 min.", "r²SCAN relaxation in a fixed cell, 5 runs (cell with vacuum): from 95 s (32 atoms, 35 k-points, 7 steps) to 13 min (80 atoms, 15 k-points, 19 steps) on 16 vCPUs (AMD EPYC), summing to 27 min.", "r²SCAN single point, 9 runs: from 68 s (16 atoms, 696 k-points) to 2.9 min (80 atoms, 28 k-points, cell with vacuum) on 16 vCPUs (AMD EPYC), summing to 18 min.", "r²SCAN relaxation in a fixed cell (80 atoms, 12 k-points, cell with vacuum, 12 steps): 48 min on 16 vCPUs (AMD EPYC).", "r²SCAN single point (80 atoms, 24 k-points, cell with vacuum): 9.2 min on 16 vCPUs (AMD EPYC).", "Together these used 30 vCPU-hours.", "These runs were for 6 cuts of its faces together."]}}